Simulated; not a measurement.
{"formula": "BaSrAg2Te2F2", "space_group": "P4mm", "property": "point defect", "of": {"defect": "Tm on Ag's site"}, "method": {"name": "HSE06 supercell at one k-point, with the atoms held where r²SCAN left them after a search in PBEsol, and corrected for its size, with the 4f electrons of Tm held in the core, as many as Tm³⁺ has", "program": "VASP 6.6.1, with our DFT code for the band gap and the permittivities, and pydefect 0.10.1 for the correction", "known_error": "This sort of defect wasn't checked systematically, but donors' levels deeper than 0.1 eV were 0.3 eV from measured ones on average, and anion vacancies' 0.5 eV; any level at which the 4f shell of Tm gains or loses an electron is missing, and so is any charge that needs one."}, "notes": ["Charges from +2 to −4 were calculated, in a supercell of 48 atoms whose images lie 9.9 Å apart. There, at one mean-value k-point, away from Γ, VASP relaxed 30 defect structures with PBEsol, and then, with r²SCAN, the best at each charge that the defect held. A relaxation stops, often at its first step in the second functional, once it is predicted to gain under 4 meV more in the first or 8 meV in the second, and that gain is counted. One that runs out of steps may have up to 50 meV left. The size correction (after Kumagai and Oba) uses a static permittivity of 13.2 to 13.9 by axis.", "Only the nearest neighbours are listed, so longer bonds may be left out.", "The remaining notes are on the crystal's structure and ground state.", "r²SCAN puts Cu's and Ag's filled d levels too high, so such a compound's gap is typically 0.6 to 1.1 eV too narrow, and can close.", "With spin–orbit coupling a gap in r²SCAN is usually too narrow, so it needn't be nearer the real one than the gap without."], "caution": "Some of these results are doubtful; see the notes after them.", "values": {"host_band_gap_eV": 2.29, "stable_charges": null, "transition_levels": [{"charges": "+2/+1", "above_valence_band_eV": null, "below_conduction_band_eV": null}, {"charges": "+1/0", "above_valence_band_eV": null, "below_conduction_band_eV": null}, {"charges": "0/-2", "above_valence_band_eV": null, "below_conduction_band_eV": null}]}, "structure": {"cell": {"a": 4.439, "c": 9.715}, "sites": [["Ag", "2c", 0.5, 0, 0], ["Ba", "1a", 0, 0, 0.3634], ["Sr", "1b", 0.5, 0.5, 0.6436], ["Te", "1a", 0, 0, 0.8091], ["Te", "1b", 0.5, 0.5, 0.1925], ["F", "2c", 0.5, 0, 0.5159]], "relaxed_in": "r²SCAN", "starting_structure": "a calculated one from the Open Quantum Materials Database"}, "ground_state": {"method": "r²SCAN", "program": "our DFT code", "energy_above_hull_meV_per_atom": 7, "magnetic_order": "none"}, "notes_on_the_results": {"notes": ["VASP then ran HSE06 on seven of the defect's structures and on the perfect cell, with the atoms held. Those are the states that were stable in r²SCAN or might become so, and the hybrid hasn't tested any other charge. The valence-band top is the perfect cell's highest level, moved by r²SCAN's step from its k-point to the true top, and the gap of 2.3 eV is HSE06's by our DFT code. These values leave out spin–orbit coupling, which narrows the ground state's gap by 0.20 eV.", "As the Fermi level rises through the gap, the defect's charge seems to go from +2 to +1, then 0, then −2. (+2/+1) isn't settled: at a charge of +1, the study in r²SCAN, with self-interaction taken out, traps its electron, and the hybrid binds it less than that study does, and by under 0.6 eV if at all, on a structure from that study. Whatever that state's energy, the charges +2 and 0 cross 1.75 eV above the valence-band top and 0.54 eV below the conduction-band bottom. (+1/0) isn't settled: at a charge of +1, the study in r²SCAN, with self-interaction taken out, traps its electron, and the hybrid binds it less than that study does, and by under 0.6 eV if at all, on a structure from that study. The charge of 0 may not be stable at all, since the state at a charge of +1 may lie lower. (0/−2) isn't settled, and came out 2.21 eV above the valence-band top and 0.08 eV below the conduction-band bottom. It takes more than one electron at once, but there the charge −1 lies 0.07 eV higher, so near that a negative U isn't shown.", "Counting from the valence-band top, the study from r²SCAN's energies, in the same gap, has (+2/+1) at 1.39 eV; (+1/0) unsettled at 1.93 eV; (0/−2) at 2.13 eV. That study's energy at a charge of +1 isn't plain r²SCAN's, whose self-interaction tends to spread a carrier. The trapped electron's energy is taken from its orbital, as calculated in the same structure without that carrier. Not all of that study's levels are settled.", "At a charge of +2, it has 4 Te at 2.86 Å and 4 Ag at 3.28 Å, where Ag had 4 Te at 2.90 Å and 4 Ag at 3.14 Å. At a charge of 0, it has 4 Te at 2.87 to 3.05 Å and 4 Ag at 3.02 to 3.46 Å, where Ag had 4 Te at 2.90 Å and 4 Ag at 3.14 Å (of which 1 Ag is now 3.55 Å away), and lies 0.4 Å off the site, and one Ag atom has moved 1.2 Å towards the defect's site. At a charge of −2, it has 5 Ag at 2.86 to 3.44 Å and 4 Te at 3.02 to 3.11 Å, where Ag had 4 Te at 2.90 Å and 4 Ag at 3.14 Å, and lies 0.3 Å off the site, and 2 Ag atoms have moved 1.3 to 1.4 Å off their sites.", "With self-interaction taken out, the study in r²SCAN traps an electron 0.90 eV from the conduction-band bottom, at a charge of +1. Methods can differ by half an eV or more on such a carrier, even on one structure.", "The 4f electrons of Tm are held in the core, so any band edge, level or trapping that they would bring is left out. That near the conduction-band bottom, and at so high a charge, (0/−2) may not lie in the gap at all, given the error of the correction for the cell's size.", "These further numbers aren't settled. A state at a charge of +1 isn't counted, since a carrier is bound less than in r²SCAN with its self-interaction taken out. If it is counted, then by HSE06's own states, at +2, +1, 0, −1, −2 and −3, (+2/+1) lies 0.58 eV below the conduction-band bottom, and (+1/0) lies 0.50 eV below the conduction-band bottom."]}, "run_times": {"this_property": ["Our DFT code, r²SCAN single point (8 atoms, 75 k-points): 8 s on 4 vCPUs (AMD EPYC).", "Our DFT code, HSE06 single point with band energies (8 atoms, 75 k-points, bands at 1 k-point): 39 s on 16 vCPUs (AMD EPYC).", "Our DFT code, r²SCAN single point with band energies (8 atoms, 147 k-points, bands at 4 k-points): 11 s on 4 vCPUs (AMD EPYC).", "Our DFT code, r²SCAN DFPT Γ-point phonons, permittivity and Born charges with their ground state (8 atoms, 72 k-points, 200-point k-mesh for the density and further k-points of its own for the field's response): 34 s on 16 vCPUs (AMD EPYC).", "pydefect, finite-size charge corrections, 43 runs: 2 to 5 s each on 4 vCPUs, summing to 1.7 min.", "Its runs, timed or not, include those on the perfect crystal, and the semilocal search for the defect's structures."]}}